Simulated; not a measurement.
{"formula": "Bi3InO6", "space_group": "R-3", "property": "point defect", "of": {"defect": "F on O's site", "site": ["O", "18f", 0.0562, 0.2017, 0.3936]}, "method": {"name": "HSE06 supercell at one k-point, with the atoms held where r²SCAN left them after a search in PBEsol, and corrected for its size", "program": "VASP 6.6.1, with our DFT code for the band gap and the permittivities, and pydefect 0.10.1 for the correction", "known_error": "Twenty donors' levels were 0.13 eV from measured ones on average, but the eight deeper than 0.1 eV were 0.3 off and the worst 1.2."}, "notes": ["In such a compound of Bi, HSE06's gap may be too wide as well as too narrow, and the levels' depths err with it.", "The remaining notes are on the crystal's structure and ground state.", "With spin–orbit coupling a gap in r²SCAN is usually too narrow, so it needn't be nearer the real one than the gap without."], "caution": "Some of these results are doubtful; see the notes after them.", "structure": {"cell": {"a": 10.327, "c": 10.749}, "sites": [["Bi", "18f", 0.05, 0.2571, 0.2031], ["In", "3a", 0, 0, 0], ["In", "3b", 0, 0, 0.5], ["O", "18f", 0.0202, 0.1725, 0.8715], ["O", "18f", 0.0562, 0.2017, 0.3936]], "relaxed_in": "r²SCAN", "starting_structure": "a calculated one from the Alexandria database"}, "values": {"host_band_gap_eV": 3.38, "stable_charges": [1, -1], "transition_levels": [{"charges": "+1/-1", "above_valence_band_eV": 2.71, "below_conduction_band_eV": 0.67}]}, "ground_state": {"method": "r²SCAN", "program": "our DFT code", "energy_above_hull_meV_per_atom": 59, "magnetic_order": "none"}, "notes_on_the_results": {"notes": ["Charges from +1 to −1 were calculated, in a supercell of 60 atoms whose images lie 10.3 Å apart. There, at one mean-value k-point, away from Γ, VASP relaxed 13 defect structures with PBEsol, and then, with r²SCAN, the best at each charge that the defect held. A relaxation stops, often at its first step in the second functional, once it is predicted to gain under 4 meV more in the first or 8 meV in the second, and that gain is counted. One that runs out of steps may have up to 50 meV left. The size correction (after Kumagai and Oba) uses a static permittivity of 15 to 28 by axis. Of two sites it is on the one that is lowest at a charge of +1, by 0.01 eV in PBEsol. Its other charges were started only there, and on another site its levels may differ.", "VASP then ran HSE06 on four of the defect's structures and on the perfect cell, with the atoms held. Those are the states that were stable in r²SCAN or might become so, and the hybrid hasn't tested any other charge. The valence-band top is the perfect cell's highest level, moved by r²SCAN's step from its k-point to the true top, and the gap of 3.4 eV is HSE06's by our DFT code. These values leave out spin–orbit coupling, which narrows the ground state's gap by 0.23 eV.", "As the Fermi level rises through the gap, the defect's charge goes from +1 to −1. (+1/−1) lies 2.71 eV above the valence-band top and 0.67 eV below the conduction-band bottom. It takes more than one electron at once (negative U), and there the charge 0 lies 0.41 eV higher.", "Counting from the valence-band top, the study from r²SCAN's energies, in the same gap, has (+1/−1) at 2.63 eV.", "At a charge of +1, it has 1 In at 2.22 Å and 2 Bi at 2.39 to 2.60 Å, where O had 2 Bi at 2.14 to 2.37 Å and 1 In at 2.19 Å. At a charge of −1, it has 4 Bi at 2.36 to 2.80 Å and 5 O at 2.58 to 2.85 Å, where O had 3 Bi at 2.14 to 2.86 Å and 1 In at 2.19 Å (of which 1 Bi is now 4.86 Å away and 1 In is now 3.12 Å away), and lies 2.5 Å off the site.", "At a charge of −1 it has moved so far that it is really an interstitial beside a vacancy. Only the nearest neighbours are listed, so longer bonds may be left out.", "The remaining notes are on the crystal's structure and ground state.", "Without spin–orbit coupling, a wide gap in r²SCAN of an oxide of Bi is typically within about 10% of the measured edge of absorption."]}, "run_times": {"this_property": ["Our DFT code, r²SCAN single point (20 atoms, 54 k-points): 14 s on 4 vCPUs (Intel Xeon Platinum 8488C).", "Our DFT code, HSE06 single point with band energies (20 atoms, 54 k-points, bands at 3 k-points): 2.9 min on 16 vCPUs (AMD EPYC).", "Our DFT code, r²SCAN single point with band energies (20 atoms, 81 k-points, bands at 4 k-points): 11 s on 4 vCPUs (Intel Xeon 6975P-C).", "Our DFT code, r²SCAN DFPT Γ-point phonons, permittivity and Born charges with their ground state (20 atoms, 54 k-points, further k-points of its own for the field's response): 74 s on 16 vCPUs (AMD EPYC).", "pydefect, finite-size charge corrections, 18 runs: 2 to 4 s each on 4 vCPUs, summing to 44 s.", "Its runs, timed or not, include those on the perfect crystal, and the semilocal search for the defect's structures."]}}